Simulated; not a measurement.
{"material": "amorphous Si₅₆Al₂₃B₂₁ oxynitride with 40% N", "nominal_atomic_percent": {"Al": 9.26, "B": 8.46, "N": 23.89, "O": 35.84, "Si": 22.55}, "how_its_cells_were_made": "The learned potential PET-MAD-S 1.6 cooled 6 melts of about 98 atoms (starting temperature 4100 to 4500 K) at 110 to 120 K/ps, with its pressure corrected to DFT's, to 45% of their starting temperature, and then to 300 K in a few ps. VASP, in r²SCAN+rVV10 without spin, then relaxed each glass's atoms and volume at 0 K. Springs kept the hot anions from pairing. So fast a quench leaves more disorder than a real glass has, and the composition may really crystallise or unmix.", "caution": "Some of these results are doubtful; see the notes after them.", "cells": 6, "density": {"method": "The volume that VASP's r²SCAN+rVV10 gave after the learned potential's quench.", "known_error": "It was 4% from the measured density (root mean square) in 45 oxide glasses and dense films.", "g_per_cm3": 2.74}, "thermal_conductivity": {"method": "Calculated by the harmonic theory of Allen and Feldman, in r²SCAN+rVV10 without spin, by our plane-wave PAW DFT code. That relaxed each cell's atoms again at its volume, to 0.003 eV/Å, and found its force constants by perturbation theory, at 500 eV and Γ. They were interpolated to 4×4×4 wavevectors, with the long-ranged forces of the Born charges. A mode's diffusivity sums its couplings to the others by the heat flux, and we gave that sum's delta function a Gaussian's standard deviation of 1.7 to 1.8 meV, which is four spacings of the lower half of the modes. The modes have Bose–Einstein statistics, and the structure is frozen at every temperature. Anharmonicity, the long free paths of sound waves, any electrons' heat and a film's interfaces are left out.", "known_error": "It usually reads low, and it failed its check on films. For about 55 bulk oxide glasses at room temperature, it gave a median 0.8 of the measured value, and 0.65 to 1.1 for eight in ten. About a quarter of those were measured as diffusivities, which we multiplied by our own heat capacities. For 19 oxide and nitride films the median was 0.8 too, but that range was 0.5 to 1.6, and it predicted the changes between one laboratory's films no better than assuming none. In–Zn and In–Ga–Zn oxides read 0.45 to 0.75, and no oxide of Hf or Zr could be checked. Other temperatures are nearly unchecked, and the cold values can be much lower still, as Si₃N₄'s was at 100 K.", "numerical_tests": "In tests on three to fourteen oxide cells each, other k-points, a higher cutoff or HSE06 moved the value at 300 K by under 2%. Twice the atoms moved Al₂O₃'s by 2%, and SiO₂'s by −1 ± 8%. VASP's force constants, with our own sum, agreed within 3% in two cells.", "cautions": ["Some of these results are doubtful; see the notes after them."], "at_300_k_w_per_m_k": 1.11, "its_standard_error_over_the_cells": 0.03, "by_cell_at_300_k_w_per_m_k": {"1": 1.14, "2": 1.19, "3": 0.98, "4": 1.17, "5": 1.07, "6": 1.07}, "thermal_diffusivity_at_300_k_mm2_per_s": 0.538, "by_temperature_w_per_m_k": {"100 K": 0.446, "150 K": 0.687, "200 K": 0.869, "250 K": 1.0, "300 K": 1.11, "400 K": 1.25, "500 K": 1.33, "600 K": 1.39}, "notes_on_the_results": {"cautions": ["In cells 2 and 4, halving or doubling the Gaussian changes the value at 100 K by 10 to 12%."]}}, "minimum_thermal_conductivity": {"method": "Cahill and Pohl's formula, for comparison, with the speeds of sound from Voigt's averages of VASP's r²SCAN+rVV10 elastic constants. For those a learned potential proposed how the ions follow a strain.", "known_error": "For about 75 oxides and nitrides, the value at 300 K was a median 1.0 times the measured one, and 0.7 to 1.6 for eight in ten. Such cells' Young's moduli average about a fifth under the measured ones, so the speeds are probably a tenth low.", "longitudinal_and_transverse_speeds_km_per_s": [8.07, 4.67], "at_300_k_w_per_m_k": 1.4, "at_high_temperature_w_per_m_k": 1.9}, "thermodynamics": {"method": "Our harmonic sums over the same r²SCAN+rVV10 modes of our DFT code, at constant volume.", "known_error": "They weren't checked against measurements. They leave out anharmonicity, expansion, the glass transition and the configurational entropy.", "heat_capacity_j_per_g_k": {"100 K": 0.215, "150 K": 0.376, "200 K": 0.521, "250 K": 0.646, "300 K": 0.751, "400 K": 0.911, "500 K": 1.02, "600 K": 1.09}, "vibrational_entropy_at_300_k_j_per_k_and_mole_of_atoms": 11.6, "zero_point_energy_mev_per_atom": 110.0}, "vibrations": {"method": "Our sums over the same harmonic r²SCAN+rVV10 modes and Allen–Feldman diffusivities of our DFT code, with the cells pooled. A participation ratio is 1 where all atoms share a mode's energy equally.", "known_error": "They weren't checked against measurements. In four cells of various glasses, VASP's wavenumbers agreed within about 5 cm⁻¹ (root mean square). So small a cell describes the lowest band poorly, and overstates a localised mode's participation ratio.", "columns": ["per cent of the modes", "their mean diffusivity in mm²/s", "per cent of the conductivity at 300 K", "their mean participation ratio at Γ", "per cent of the infrared intensity at Γ, by the Born charges of every cell"], "by_wavenumber_per_cm": {"0 to 100": [2.2, 1.364, 9.5, 0.32, 0.1], "100 to 200": [9.6, 0.763, 22.8, 0.46, 0.5], "200 to 300": [12.1, 0.646, 22.8, 0.45, 1.7], "300 to 400": [12.9, 0.544, 18.3, 0.47, 4.1], "400 to 500": [11.0, 0.435, 10.8, 0.46, 6.5], "500 to 600": [8.5, 0.373, 6.1, 0.39, 5.6], "600 to 700": [8.2, 0.326, 4.1, 0.34, 7.6], "700 to 800": [7.5, 0.244, 2.3, 0.31, 9.4], "800 to 900": [6.9, 0.187, 1.2, 0.21, 14.7], "900 to 1000": [6.3, 0.188, 0.9, 0.17, 13.9], "1000 to 1100": [5.9, 0.201, 0.7, 0.15, 11.6], "1100 to 1200": [4.3, 0.194, 0.3, 0.12, 8.4], "1200 to 1300": [1.8, 0.131, 0.1, 0.07, 4.7], "1300 to 1400": [1.4, 0.13, 0.0, 0.05, 5.5], "1400 to 1500": [0.9, 0.065, 0.0, 0.04, 2.3], "1500 to 1600": [0.3, 0.032, 0.0, 0.02, 0.9], "1700 to 1800": [0.1, 0.037, 0.0, 0.02, 0.4], "1800 to 1900": [0.1, 0.033, 0.0, 0.02, 0.7], "1900 to 2000": [0.2, 0.036, 0.0, 0.02, 1.5]}}, "dielectric_response": {"method": "Perturbation theory in r²SCAN+rVV10 by our DFT code, on a shifted 2×2×2 mesh, with the ions' part from the harmonic modes at Γ. One soft mode can dominate that part in a cell, so these are medians over every cell.", "known_error": "These weren't themselves checked against measurements. In 356 oxide cells both constants were a median 2% above those of a method in VASP, whose static constant erred by about 25% against measured oxides. That one was 1.6 to 1.8 times too high for five of nine films with much La or Zr, and only 0.4 to 0.6 of the four highest measured constants, those of Nb₂O₅, SrTa₂O₆, LaLuO₃ and a bismuth borate.", "electronic_dielectric_constant": 3.04, "static_dielectric_constant": 6.45, "mean_born_charges_e": {"Al": 2.81, "B": 2.05, "N": -2.13, "O": -1.83, "Si": 3.26}}, "notes_on_the_results": {"caution": ["In these cells, as last relaxed in r²SCAN+rVV10 by our DFT code, boron has only two neighbours within 2 Å at 7 of 50 sites. The learned potential's fast quench often leaves such atoms, which a real glass needn't have. In r²SCAN+rVV10, cells with them typically have a harmonic mode at 1,800 to 2,100 cm⁻¹, which cells without them lack."]}, "run_times": ["r²SCAN+rVV10 relaxation, perturbation theory with a field and Allen–Feldman sums in our DFT code, 6 runs (97 to 99 atoms): 247 to 358 s each on 16 vCPUs (AMD EPYC)."]}